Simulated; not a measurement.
{"formula": "In0.867Bi0.133N", "space_group": "P6_3mc", "property": "random alloy", "of": {"alloy": "In1-xBixN", "x": 0.133}, "method": {"name": "r²SCAN on a special quasirandom cell of 120 atoms, at 0 K and without the entropy of mixing; the gap is HSE06's without spin–orbit coupling, self-consistent on one k-point, plus what a dense mesh adds in the end members, and with degenerate band edges averaged", "program": "The DFT code, and icet 4.0 for the arrangement", "known_error": "In our tests on 14 alloys of tetrahedral semiconductors, the gap (with spin–orbit coupling, where that was calculated) was on average 0.2 eV narrower than the measured one (mostly at low temperature)."}, "notes": ["The distances are means over each shared site's 4 nearest atoms in the structure that is given, and leave out any bond that the cell has formed since."], "caution": "Some of these results are doubtful; see the notes after them.", "structure": {"cell": {"a": 3.592, "c": 5.763}, "sites": [[{"In": 0.867, "Bi": 0.133}, "2b", "1/3", "2/3", 0], ["N", "2b", "1/3", "2/3", 0.3786]], "relaxed_in": "r²SCAN", "starting_structure": "one between the relaxed InN and BiN, both begun in the structure of InN, which is a measured one from the Crystallography Open Database"}, "values": {"band_gap_eV": 0.65, "band_gap_with_spin_orbit_eV": null, "gap_type": null, "bowing_at_this_x_eV": null, "end_members_gaps_in_this_structure_eV": {"InN": 0.67}, "mixing_energy_meV_per_atom": 40.1, "interaction_parameter_eV_per_shared_site": 0.694, "formation_energy_eV_per_atom": 0.056, "density_g_per_cm3": 7.29, "volume_Å3_per_atom": 16.1, "volume_above_vegards_law_percent": -0.6, "mean_lengths_of_the_given_structures_bonds_Å": {"In–N": 2.17, "Bi–N": 2.37}}, "ground_state": {"method": "r²SCAN", "program": "dft", "energy_above_hull_meV_per_atom": 143}, "notes_on_the_results": {"notes": ["The cell didn't keep the structure that is given, since its atoms moved up to 1.4 Å from their sites, so its values are those of a distorted form.", "The valence top has only 2% of its weight at Γ and the conduction bottom has only 31% of its weight at Γ. So the gap is neither direct nor indirect, and may be that of an impurity level within InN's gap.", "The gap with spin–orbit coupling has no value, since the valence top's levels lie 0.04 eV apart in this cell, and the coupling moves them differently. Taken as it stands, the coupling's change of −0.02 eV would give 0.63 eV.", "The bowing has no value, since the end members' structures differ too much. Taken as they stand, the gaps would give 5.43 eV.", "That figure is of the gap at Γ, which is 0.67 eV in InN and 5.23 in BiN.", "In the form that it relaxes to, BiN has a gap of 1.46 eV.", "BiN keeps this space group, but differs much from InN in its atoms' places or its cell's shape, and the mixing energy and Vegard's law are taken from that form.", "By a learned potential, BiN would distort in this structure and gain 170 meV per atom. Its energy and volume leave that out, while the alloy's cell was free to distort, so the mixing energy may be too low, and the departure from Vegard's law may be the distortion's.", "Among measured and predicted phases the hull is of InN (P6_3mc), solid N2 (Pa-3) and Bi, and lies 103 meV per atom below those end members.", "The structure is the supercell's average, in InN's symmetry, and the atoms lie up to 1.43 Å from its sites. A learned potential took the relaxation's first steps, and DFT finished it.", "The formation energy is relative to tetragonal In, rhombohedral Bi and N₂ molecules."]}, "run_times": {"this_property": ["r²SCAN single point, 4 runs (4 atoms): from 3 s (600 k-points, light settings) to 9 s (240 k-points) on 4 vCPUs (AMD EPYC), summing to 21 s.", "r²SCAN relaxation (4 atoms, 847 k-points, 5 steps): 7 s on 4 vCPUs (AMD EPYC).", "r²SCAN relaxation (4 atoms, 4,332 k-points, 3 steps): 8 s on 16 vCPUs (AMD EPYC).", "r²SCAN single point with band energies, 2 runs (4 atoms, 847 k-points): 3 s (bands at 3 k-points) and 6 s (bands at 300 k-points) on 4 vCPUs (AMD EPYC).", "The learned potential PET-MAD, first guess at the structure, which DFT may not use (4 atoms): 14 s on 4 vCPUs (AMD EPYC).", "r²SCAN single point, 4 runs (4 atoms): from 5 s (567 k-points) to 9 s (240 k-points) on 4 vCPUs (AMD EPYC), summing to 27 s.", "r²SCAN relaxation, 3 runs (4 atoms): from 5 s (144 k-points, 2 steps) to 10 s (196 k-points, 7 steps) on 4 vCPUs (AMD EPYC), summing to 22 s.", "r²SCAN relaxation (120 atoms, 2×2×2 k-mesh, 6 steps): 2.2 min on 16 vCPUs (AMD EPYC).", "r²SCAN single point with band energies, 7 runs (4 atoms): from 4 s (30 k-points, bands at 5 k-points) to 8 s (144 k-points, bands at 80 k-points) on 4 vCPUs (AMD EPYC), summing to 43 s.", "r²SCAN single point with band energies (120 atoms, 1 k-point, bands at 1 k-point): 19 s on 16 vCPUs (AMD EPYC).", "The learned potential PET-MAD, relaxations of the shaken end members, with the choice of their supercell (120 atoms): 6.7 min on 4 vCPUs (AMD EPYC).", "HSE06 single point with band energies, 4 runs (4 atoms, bands at 5 k-points): from 10 s (30 k-points) to 18 s (320 k-points) on 16 vCPUs (AMD EPYC), summing to 56 s.", "icet and the learned potential PET-MAD, search for a special quasirandom structure, and its relaxation to start DFT from (120 atoms): 2.9 min on 4 vCPUs (AMD EPYC).", "r²SCAN+SOC single point with band energies, 2 runs (4 atoms, 30 k-points, bands at 5 k-points): 7 to 8 s each on 4 vCPUs (AMD EPYC).", "r²SCAN+SOC single point with band energies (120 atoms, 1 k-point, bands at 1 k-point): 1.7 min on 16 vCPUs (AMD EPYC).", "HSE06 single point with unfolded bands (120 atoms, 1 k-point, bands at 1 k-point): 12 min on 32 vCPUs (AMD EPYC).", "Together these used 8.5 vCPU-hours.", "Its runs, timed or not, include those on its pure end members."]}}